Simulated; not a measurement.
{"reaction": "[Cu(C₃H₃NS)(H₂O)₅]²⁺ + e⁻ ⇌ [Cu(C₃H₃NS)(H₂O)₃]⁺ + 2 H₂O", "what": "Reduction of Cu(II) with 1 × thiazole, at a net charge of +2, to Cu(I), with no proton", "ligand": {"name": "thiazole", "as_a_neutral_molecule": "C₃H₃NS", "SMILES_without_its_movable_protons,_and_with_its_donors_numbered": "c1c[n:1]cs1"}, "about": "An equilibrium in water at 25 °C and infinite dilution, of the sort that decides what wet etches, cleans and polishes dissolve and keep in solution. A complex here has one central atom, and is given in its lowest form found, with whatever number of bound waters that has. Ions and ligands are crossed to fill series, so many of these species would really precipitate, polymerise or react further, or form too slowly to be seen, and none of that is considered.", "series": ["Reduction of M(II) with 1 × thiazole, at a net charge of +2, to M(I), with no proton", "Reduction of Cu(II) with 1 × L, at a net charge of +2, to Cu(I), with no proton", "Reduction of Cu(II) with n × thiazole, at a net charge of +2, to Cu(I), with no proton", "Reduction of Cu(II) with 1 × thiazole, at a net charge of q, to Cu(I), with no proton"], "method": {"solvent": "There are two models of the water, both inside a continuum. The fuller one gives each solute 12 explicit outer waters, beyond any that are bound to its centre. The other has no outer waters. The continuum has no hydrogen bonds, and hydrates small or highly charged ions too weakly, so without outer waters a reaction that neutralises charge is often too favourable by many powers of ten.", "structures": "The learned potential OrbMol-v2, with a cheap continuum and corrections from DFT, searched the number of bound waters, the donors, the protons' places, the shape and the conformation. The lowest forms were then relaxed in B3LYP-D4 by PySCF, in C-PCM water with SMD's radii, with def2-SVP on H to F, def2-TZVP on heavier atoms (less the main groups' f functions), and diffuse functions on N, chalcogens and halogens. They were ranked by their free energy in ωB97M-V, the main method, less 8 kJ/mol for each bound water, which is our estimate of its gain from outer waters. The lowest was given outer waters, as were any close second and any likely form with one or two more bound waters, which may last only among outer ones. The lowest of those was then taken, by that method and the potential's vibrations, or by DFT's own where those were in doubt. It's used in every method. The model with no outer waters uses the form from which that cluster was begun, which needn't be its own lowest. Except under its clusters, a species is described below as it is with no outer waters.", "outer_waters": "The learned potential searched about 250 arrangements of the outer waters on that form, and B3LYP-D4 relaxed the whole of the likeliest cluster in which the solute keeps its protons and ligands. Its vibrations are from one-sided differences of DFT's forces, less the potential's estimate of their anharmonic error. A solute X has the chemical potential of X(H₂O)₁₂, less that of (H₂O)₁₂ at a twelfth of the liquid's concentration. One minimum so stands for the liquid's many arrangements. Bound waters may come off as it relaxes, which leaves more than 12 outer ones, and those further ones are subtracted at water's own chemical potential. The solute's conformation isn't searched again among the waters, so it may keep an inner hydrogen bond that they would really open. A free ligand, or an ion with only water's ligands, usually has the mean of two or three independent searches. Any CCSD(T) value with outer waters is ωB97M-V's, plus what CCSD(T) changes in the reaction without them, in which each proton is for this counted as H₃O⁺ less H₂O. There is none if a species has another form among the waters.", "free_energies": "All methods share the terms for nuclear motion: a rigid rotor with B3LYP-D4's unscaled harmonic vibrations, from differences of its forces, with Grimme's free-rotor entropy for modes under about 100 cm⁻¹. Small imaginary wavenumbers, which waters' nearly free turns often give, count as real. The terms include the spin's multiplicity and the symmetry number, which for a complex and its clusters is that of its donors on the nearest ideal polyhedron, halved if it's chiral and its ligand isn't. A linear complex has the whole molecule's, if that is larger. Other forms, conformers and orbital degeneracy aren't counted. Solutes are at 1 mol/L, and water is the pure liquid.", "energies": "Final energies are single points by PySCF, in the def2-TZVPD basis with density fitting, in SMD's continuum of water at 25 °C, with SMD18's radii for Br and I and at least 2 Å for each metal. Elements past Kr have def2's scalar-relativistic core potentials, and there is no other relativity, no spin–orbit coupling and no counterpoise correction. The second continuum is C-PCM, with 1.2 times the van der Waals radii (1.32 Å for H, and at least 2.4 Å for metals) and no surface tensions. The values in a vacuum are on the same structures. There most ions with two or more negative charges don't bind their last electrons, which only the basis holds in. Open shells are unrestricted. Several fillings of the centre's open shell were tried where its levels lie close.", "water": "With outer waters, a water molecule's chemical potential is the step from (H₂O)₁₂ to (H₂O)₁₃, by the means of about 16 searches of each. Without them, it's that of one molecule in the continuum, at 55.34 mol/L.", "protons": "With outer waters, the proton's chemical potential is calculated, as the step from (H₂O)₁₂ to H⁺(H₂O)₁₂. Without them it isn't calculated: its hydration free energy is −1112.5 kJ/mol, which Tissandier and colleagues derived from measurements (as given by Kelly, Cramer and Truhlar, J. Phys. Chem. B 111, 408).", "electrons": "The electron is at the standard hydrogen electrode, with H₂ gas at 1 bar calculated in the same method.", "properties": "Charges, spins and Wiberg's bond orders are of ωB97M-V's orbitals in SMD, in intrinsic atomic orbitals that are built on the free atoms' Hartree–Fock orbitals. The frontier levels are that calculation's too, where the lowest empty one is often a diffuse state, and the dipole is about the centre of mass.", "tests": "Of 464 species that were searched again with twice the starts, 13 came out over 14 kJ/mol lower with outer waters, which is 2.5 powers of ten in a constant, and 13 as much higher. The largest fall was 25 kJ/mol. Of 925 searches of outer waters on ions that had several, 1 ended over 25 kJ/mol above their middle one, or the lower of two. Such a stray is left out, but wouldn't be noticed in a complex with a ligand, which nearly always has only one. In 189 reactions with no outer waters, ωB97M-V/def2-QZVPPD was 2.9 kJ/mol from the main method on average (4.2% of their free energies' mean size). In 189 reactions with no outer waters, ωB97M-V by Psi4 was 0.9 kJ/mol from the main method on average (1.3% of their free energies' mean size).", "runs": "The runs below include those on rival forms, whose warnings needn't apply to the forms that are used."}, "results": [{"model": "with 12 outer waters", "equation": "[Cu(C₃H₃NS)(H₂O)₅]²⁺ + e⁻ ⇌ [Cu(C₃H₃NS)(H₂O)₃]⁺ + 2 H₂O", "known_error": "Against 76 potentials that were measured, or follow from measured constants, ωB97M-V's values with 12 outer waters were 0.20 V off on average (34% of their mean size), with a mean error of +0.12. The other methods' average misses were: PBE0-D3(BJ) 0.19, r²SCAN-D4 0.31, CCSD(T) 0.08 (on 12). Between like-charged cases that differ only in the ion or the ligand, the 104 changes were off by 35% of their measured mean size, and 96% of the 83 of 0.2 V or more had the right sign. Within one oxidation state, the 46 changes were off by 14% of their measured mean size, and 100% of the 35 of 0.2 V or more had the right sign. The check of ωB97M-V, whose marks were 0.3 V, 50% and 85%, was passed. For the 13 with this case's charges, the mean error was +0.08, with a standard deviation of 0.17. For the 12 with this ion, the mean error was −0.09, with a standard deviation of 0.09. Too few have this ligand to give an error for those.", "scatter": "Independent searches of one solute's outer waters scatter by about 6 kJ/mol, which here is a standard deviation of about 0.08 in the value.", "standard potential against the hydrogen electrode, in V": {"ωB97M-V": 0.31, "PBE0-D3(BJ)": 0.49, "r²SCAN-D4": 0.26}, "agreement": "The 3 methods agree in sign, and span 0.23, or 74% of ωB97M-V's value. They share the structures and the model of the water, whose errors aren't in that spread."}, {"model": "with no outer waters", "equation": "[Cu(C₃H₃NS)(H₂O)₅]²⁺ + e⁻ ⇌ [Cu(C₃H₃NS)(H₂O)₃]⁺ + 2 H₂O", "known_error": "Against 76 potentials that were measured, or follow from measured constants, ωB97M-V's values with no outer waters were 0.47 V off on average (83% of their mean size), with a mean error of +0.43. The other methods' average misses were: PBE0-D3(BJ) 0.36, r²SCAN-D4 0.27, LC-ωPBE-D3(BJ) 0.44, CCSD(T) 0.29 (on 12). Between like-charged cases that differ only in the ion or the ligand, the 104 changes were off by 29% of their measured mean size, and 99% of the 83 of 0.2 V or more had the right sign. Within one oxidation state, the 46 changes were off by 18% of their measured mean size, and 100% of the 35 of 0.2 V or more had the right sign. The check of ωB97M-V, whose marks were 0.3 V, 50% and 85%, was missed. For the 13 with this case's charges, the mean error was +0.54, with a standard deviation of 0.17. For the 12 with this ion, the mean error was +0.38, with a standard deviation of 0.18. Too few have this ligand to give an error for those.", "standard potential against the hydrogen electrode, in V": {"ωB97M-V": 0.74, "PBE0-D3(BJ)": 0.58, "r²SCAN-D4": 0.46, "LC-ωPBE-D3(BJ)": 0.8}, "agreement": "The 4 methods agree in sign, and span 0.34, or 46% of ωB97M-V's value. They share the structures and the model of the water, whose errors aren't in that spread.", "in_another_continuum": {"ωB97M-V in C-PCM": 0.85}}], "free_energy's_parts_kJ_per_mol, with H₂ as the reductant": {"ωB97M-V energy in a vacuum": 607.3, "ωB97M-V SMD solvation": 518.2, "the protons' cited hydration": -1112.5, "B3LYP-D4 nuclear motion, with spin and symmetry": -84.3, "total with no outer waters": -71.3, "ωB97M-V change to the model with outer waters": 41.3, "total with 12 outer waters": -30.0}, "species": [{"species": "[Cu(C₃H₃NS)(H₂O)₅]²⁺", "spin": "doublet", "spins_tried": ["doublet"], "ωB97M-V_⟨S²⟩": 0.752, "coordination_number": 6, "shape": "octahedral", "opposite_each_other": ["H₂O and H₂O", "H₂O and H₂O", "H₂O and ring N of C₃H₃NS"], "bonds_to_the_centre": [{"donor": "ring N of C₃H₃NS", "B3LYP-D4_lengths_Å": [1.982], "ωB97M-V_bond_orders": [0.26]}, {"donor": "H₂O", "B3LYP-D4_lengths_Å": [2.027, 2.073, 2.074, 2.328, 2.329], "ωB97M-V_bond_orders": [0.17, 0.16, 0.15, 0.07, 0.07]}], "ωB97M-V_charges_e": {"Cu": 1.45, "C₃H₃NS": 0.16, "H₂O, on average": 0.08}, "ωB97M-V_spin_on_the_centre": 0.78, "most_positive_proton": {"on": "O", "ωB97M-V_charge_e": 0.44, "B3LYP-D4_bond_length_Å": 0.972}, "ωB97M-V_levels_eV": {"highest filled": -9.962, "lowest empty": -1.018}, "ωB97M-V_dipole_D": 12.48, "ωB97M-V_SMD_solvation_energy_kJ_per_mol": -826.5, "B3LYP-D4_zero_point_energy_kJ_per_mol": 469.5, "symmetry_number": 4, "searched": {"relaxations by the learned potential": 132, "constitutions ranked by DFT": 4, "forms that DFT began to relax": 6}, "other_forms": [{"form": "[Cu(C₃H₃NS)(H₂O)₄]²⁺", "spin": "doublet", "shape": "square pyramidal", "donors": {"ring N of C₃H₃NS": 1, "H₂O": 4}, "free_energy_above_it_with_no_outer_waters_kJ_per_mol": {"ωB97M-V": 2.0, "PBE0-D3(BJ)": -1.4, "r²SCAN-D4": 1.6, "LC-ωPBE-D3(BJ)": -4.7}}, {"form": "[Cu(C₃H₃NS)(H₂O)₃]²⁺", "spin": "doublet", "shape": "square planar", "donors": {"ring N of C₃H₃NS": 1, "H₂O": 3}, "free_energy_above_it_with_no_outer_waters_kJ_per_mol": {"ωB97M-V": 27.0, "PBE0-D3(BJ)": 21.5, "r²SCAN-D4": 27.7, "LC-ωPBE-D3(BJ)": 15.9}}], "B3LYP-D4_harmonic_wavenumbers_cm⁻¹": "64i 1i 51 58 74 80 99 102 110 123 135 137 141 149 153 168 198 202 209 211 283 299 310 352 376 396 406 469 481 486 520 617 636 644 648 666 739 798 832 883 928 929 1080 1128 1246 1358 1439 1556 1573 1574 1577 1578 1580 3255 3256 3270 3734 3738 3740 3761 3761 3808 3812 3814 3839 3840", "B3LYP-D4_atoms_Å": "Cu 0.000 0.000 0.000; C 3.551 -1.169 -1.905; C 2.760 -0.676 -0.907; N 1.417 -0.655 -1.222; C 1.173 -1.120 -2.431; S 2.580 -1.612 -3.254; H 4.633 -1.293 -1.912; H 3.088 -0.318 0.066; H 0.176 -1.182 -2.866; O 0.330 1.950 -0.625; O 1.433 0.395 1.793; O -0.354 -1.930 0.667; O -1.456 0.712 1.217; O -1.696 -0.247 -1.575; H -0.444 2.520 -0.483; H 0.545 2.034 -1.569; H 1.390 1.310 2.114; H 1.240 -0.149 2.573; H -0.796 -1.954 1.532; H 0.452 -2.464 0.775; H -2.316 0.275 1.090; H -1.245 0.613 2.161; H -2.241 0.550 -1.674; H -2.325 -0.950 -1.349", "forms_compared_with_outer_waters": {"about": "Each is from its own search, and as DFT left it. Their free energies are by ωB97M-V and the learned potential's vibrations, and are unsure by about 10 kJ/mol. ", "forms": [{"form": "[Cu(C₃H₃NS)(H₂O)₅]²⁺", "spin": "doublet", "shape": "octahedral", "donors": {"ring N of C₃H₃NS": 1, "H₂O": 5}, "free_energy_kJ_per_mol": 0}, {"form": "[Cu(C₃H₃NS)(H₂O)₄]²⁺", "spin": "doublet", "shape": "square pyramidal", "donors": {"ring N of C₃H₃NS": 1, "H₂O": 4}, "free_energy_kJ_per_mol": 1}]}, "its_clusters_with_outer_waters": [{"hydrogen_bonds_given_to_the_outer_waters": 10, "hydrogen_bonds_taken_from_them": 5, "ωB97M-V_charge_on_them_e": 0.49, "B3LYP-D4_bonds_to_the_centre_Å": {"ring N of C₃H₃NS": [1.992], "H₂O": [2.007, 2.066, 2.088, 2.396, 2.439]}, "ωB97M-V_chemical_potential_less_that_with_no_outer_waters_kJ_per_mol": -16.1}], "the_first_cluster's_B3LYP-D4_atoms_Å": "Cu 0.000 0.000 0.000; C 3.839 0.153 -1.720; C 2.832 0.480 -0.857; N 1.666 -0.222 -1.069; C 1.763 -1.070 -2.070; S 3.296 -1.060 -2.813; H 4.849 0.555 -1.766; H 2.885 1.214 -0.057; H 0.953 -1.719 -2.400; O 0.116 2.064 -0.296; O 1.307 0.174 2.052; O 0.008 -2.039 0.330; O -1.691 0.210 1.061; O -1.288 -0.038 -2.020; H -0.760 2.476 -0.091; H 0.257 2.203 -1.271; H 1.561 1.123 2.118; H 0.644 0.007 2.751; H -0.605 -2.334 1.049; H 0.926 -2.265 0.656; H -2.358 -0.480 0.762; H -1.509 0.017 2.017; H -2.161 0.421 -1.928; H -1.495 -0.991 -2.141; O -1.800 -2.836 2.238; H -2.577 -2.583 1.692; H -1.900 -3.779 2.438; O 2.461 -3.977 3.536; H 1.852 -4.722 3.411; H 2.140 -3.535 4.338; O -3.617 1.383 -1.787; H -3.351 1.973 -1.050; H -4.333 0.822 -1.420; O -0.955 -0.590 3.537; H -1.407 -0.329 4.353; H -1.263 -1.500 3.322; O 1.895 2.853 1.692; H 1.471 3.507 2.268; H 1.282 2.743 0.931; O -2.439 2.730 0.371; H -2.362 1.878 0.859; H -2.737 3.393 1.011; O -1.735 -2.716 -1.722; H -1.750 -3.553 -2.243; H -0.963 -2.755 -1.122; O -3.361 -1.702 0.271; H -2.921 -2.114 -0.510; H -4.201 -1.308 -0.056; O -5.577 -0.366 -0.721; H -6.130 -0.821 -1.376; H -6.203 0.001 -0.076; O 0.329 1.954 -2.985; H -0.183 2.592 -3.505; H -0.259 1.169 -2.883; O 2.457 -2.250 1.349; H 2.465 -2.849 2.130; H 2.278 -1.354 1.709; O -1.887 -5.009 -3.240; H -1.058 -5.243 -3.686; H -2.113 -5.798 -2.721"}, {"species": "[Cu(C₃H₃NS)(H₂O)₃]⁺", "spin": "singlet", "coordination_number": 4, "shape": "distorted tetrahedral", "bonds_to_the_centre": [{"donor": "ring N of C₃H₃NS", "B3LYP-D4_lengths_Å": [1.952], "ωB97M-V_bond_orders": [0.22]}, {"donor": "H₂O", "B3LYP-D4_lengths_Å": [2.165, 2.177, 2.272], "ωB97M-V_bond_orders": [0.1, 0.1, 0.07]}], "ωB97M-V_charges_e": {"Cu": 0.74, "C₃H₃NS": 0.1, "H₂O, on average": 0.05}, "most_positive_proton": {"on": "O", "ωB97M-V_charge_e": 0.428, "B3LYP-D4_bond_length_Å": 0.97}, "ωB97M-V_levels_eV": {"highest filled": -8.563, "lowest empty": 0.498}, "ωB97M-V_dipole_D": 4.84, "ωB97M-V_SMD_solvation_energy_kJ_per_mol": -246.7, "B3LYP-D4_zero_point_energy_kJ_per_mol": 334.9, "symmetry_number": 3, "searched": {"relaxations by the learned potential": 132, "constitutions ranked by DFT": 5, "forms that DFT began to relax": 6}, "other_forms": [{"form": "[Cu(C₃H₃NS)(H₂O)₂]⁺", "spin": "singlet", "shape": "T-shaped", "donors": {"ring N of C₃H₃NS": 1, "H₂O": 2}, "free_energy_above_it_with_no_outer_waters_kJ_per_mol": {"ωB97M-V": -7.9, "PBE0-D3(BJ)": -8.3, "r²SCAN-D4": -2.7, "LC-ωPBE-D3(BJ)": -10.7}}, {"form": "[Cu(C₃H₃NS)(H₂O)]⁺", "spin": "singlet", "shape": "linear", "donors": {"ring N of C₃H₃NS": 1, "H₂O": 1}, "free_energy_above_it_with_no_outer_waters_kJ_per_mol": {"ωB97M-V": -12.7, "PBE0-D3(BJ)": -14.0, "r²SCAN-D4": -3.0, "LC-ωPBE-D3(BJ)": -17.6}}], "B3LYP-D4_harmonic_wavenumbers_cm⁻¹": "14 27 43 53 66 79 84 96 108 112 159 190 212 214 292 316 343 378 392 461 466 477 626 640 738 787 809 874 921 924 1070 1134 1258 1354 1433 1547 1576 1578 1581 3240 3250 3264 3761 3762 3763 3836 3836 3840", "B3LYP-D4_atoms_Å": "Cu 0.000 0.000 0.000; C -2.346 -2.540 2.326; C -1.216 -1.954 1.832; N -1.442 -0.987 0.870; C -2.730 -0.835 0.631; S -3.732 -1.862 1.566; H -2.432 -3.318 3.083; H -0.194 -2.186 2.132; H -3.140 -0.128 -0.091; O 0.610 0.129 -2.086; O 1.999 -0.932 0.545; O 0.577 2.075 0.225; H 0.664 -0.737 -2.520; H -0.009 0.639 -2.632; H 1.977 -1.328 1.430; H 2.718 -0.281 0.586; H 0.586 2.391 1.142; H 1.473 2.248 -0.106", "forms_compared_with_outer_waters": {"about": "Each is from its own search, and as DFT left it. Their free energies are by ωB97M-V and the learned potential's vibrations, and are unsure by about 10 kJ/mol. ", "forms": [{"form": "[Cu(C₃H₃NS)(H₂O)₃]⁺", "spin": "singlet", "shape": "tetrahedral", "donors": {"ring N of C₃H₃NS": 1, "H₂O": 3}, "free_energy_kJ_per_mol": 0}, {"form": "[Cu(C₃H₃NS)(H₂O)₂]⁺", "spin": "singlet", "shape": "T-shaped", "donors": {"ring N of C₃H₃NS": 1, "H₂O": 2}, "free_energy_kJ_per_mol": 1}]}, "its_clusters_with_outer_waters": [{"hydrogen_bonds_given_to_the_outer_waters": 6, "hydrogen_bonds_taken_from_them": 3, "ωB97M-V_charge_on_them_e": 0.22, "B3LYP-D4_bonds_to_the_centre_Å": {"ring N of C₃H₃NS": [1.963], "H₂O": [2.118, 2.136, 2.385]}, "ωB97M-V_chemical_potential_less_that_with_no_outer_waters_kJ_per_mol": 0.1}], "the_first_cluster's_B3LYP-D4_atoms_Å": "Cu 0.000 0.000 0.000; C -3.379 0.082 2.455; C -2.055 0.028 2.123; N -1.805 -0.081 0.768; C -2.922 -0.114 0.072; S -4.338 -0.008 1.029; H -3.828 0.168 3.443; H -1.220 0.064 2.822; H -2.963 -0.189 -1.015; O 0.428 0.356 -2.062; O 1.783 -0.984 0.581; O 0.735 2.170 0.663; H 0.863 -0.392 -2.539; H -0.414 0.579 -2.551; H 1.719 -1.117 1.559; H 2.515 -0.324 0.473; H 1.323 2.058 1.444; H 1.334 2.385 -0.079; O -1.757 3.260 0.754; H -1.669 4.205 0.946; H -0.831 2.912 0.739; O 3.803 0.835 0.258; H 4.465 0.267 -0.199; H 3.421 1.404 -0.443; O -1.107 2.252 -5.639; H -0.723 3.133 -5.504; H -1.837 2.401 -6.261; O 2.616 1.571 2.628; H 3.245 1.347 1.905; H 3.061 2.231 3.180; O 2.341 2.189 -1.729; H 1.580 1.593 -1.969; H 2.226 3.009 -2.231; O 1.592 -0.898 3.307; H 1.995 0.000 3.253; H 2.223 -1.428 3.818; O -3.096 2.827 -1.590; H -3.182 3.694 -2.012; H -2.594 2.998 -0.753; O 1.923 -1.582 -3.254; H 2.330 -2.121 -2.523; H 1.605 -2.211 -3.919; O 3.123 -2.728 -1.115; H 2.602 -2.243 -0.435; H 3.963 -2.223 -1.166; O -1.856 1.015 -3.255; H -2.294 1.684 -2.673; H -1.640 1.488 -4.089; O 5.248 -0.885 -1.347; H 6.204 -0.976 -1.475; H 4.897 -0.429 -2.157; O 3.922 0.373 -3.358; H 3.482 1.079 -2.841; H 3.218 -0.304 -3.474"}], "run_times": ["a search by a learned potential (OrbMol-v2, with a cheap continuum), with single points and forces by B3LYP-D4 in C-PCM water in PySCF, 2 runs (21 to 24 atoms): 265 to 393 s each on 8 vCPUs (AMD EPYC).", "relaxation of the likeliest forms by B3LYP-D4 in C-PCM water, in PySCF (24 atoms): 704 s on 16 vCPUs (AMD EPYC).", "a search by a learned potential (OrbMol-v2, with a cheap continuum), with single points by B3LYP-D4 in C-PCM water in PySCF (3 atoms): 18 s on 8 vCPUs (AMD EPYC).", "relaxation of the likeliest forms by B3LYP-D4 in C-PCM water, in PySCF (3 atoms): 17 s on 4 vCPUs (AMD EPYC).", "vibrations by B3LYP-D4 in C-PCM water, in PySCF, 3 runs (2 to 12 atoms): 5 to 393 s each on 4 vCPUs (AMD EPYC, Intel Xeon).", "def2-TZVPD single points in PySCF, in four functionals in SMD water, and in ωB97M-V also in C-PCM and a vacuum, 10 runs (2 to 24 atoms): 5 to 1,549 s each on 4 vCPUs (AMD EPYC, Intel Xeon).", "vibrations by B3LYP-D4 in C-PCM water, in PySCF, 5 runs (15 to 24 atoms): 210 to 1,020 s each on 16 vCPUs (AMD EPYC).", "a search of outer waters by a learned potential (OrbMol-v2, with a cheap continuum), 4 runs (51 to 60 atoms): 724 to 912 s each on 32 vCPUs (AMD EPYC, Intel Xeon).", "relaxation with outer waters by B3LYP-D4 in C-PCM water, in PySCF, 2 runs (57 to 60 atoms): 1,292 to 1,569 s each on 32 vCPUs (AMD EPYC, Intel Xeon).", "def2-TZVPD single points in PySCF, in three functionals in SMD water, 3 runs (54 to 60 atoms): 1,052 to 1,419 s each on 32 vCPUs (Intel Xeon).", "vibrations with outer waters by B3LYP-D4 in C-PCM water, in PySCF, 7 runs (54 to 60 atoms): 1,851 to 2,294 s each on 32 vCPUs (AMD EPYC, Intel Xeon).", "relaxation of the likeliest forms by B3LYP-D4 in C-PCM water, in PySCF (21 atoms): 555 s on 8 vCPUs (AMD EPYC).", "relaxation with outer waters by B3LYP-D4 in C-PCM water, in PySCF, 2 runs (51 to 54 atoms): 989 to 1,367 s each on 16 vCPUs (AMD EPYC).", "def2-TZVPD single points in PySCF, in three functionals in SMD water (51 atoms): 1,271 s on 16 vCPUs (AMD EPYC).", "relaxation by B3LYP-D4 in C-PCM water, in PySCF (2 atoms): 17 s on 4 vCPUs (AMD EPYC)."]}